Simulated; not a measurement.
{"formula": "Ta2O3(TeO3)2", "space_group": "P2_1/c", "property": "point defect", "of": {"defect": "interstitial O"}, "method": {"name": "r²SCAN supercell at one k-point, searched from several starting structures in PBEsol, relaxed in VASP, given its energies by single points in our DFT code, corrected for its size, and set against HSE06's band edges", "program": "VASP 6.6.1 for the supercells' structures, with our DFT code for their energies, our DFT code for the band edges and the permittivity, and pydefect 0.10.1 for the correction", "known_error": "This sort of defect wasn't checked systematically, but donors' levels deeper than 0.1 eV were 0.4 eV from measured ones on average, and anion vacancies' 0.6 eV; formation energies were 0.5 eV off for Schottky and Frenkel pairs, nearly all in halides, and a like calculation of neutral oxygen vacancies was 0.8 eV off. All those tests but the oxygen vacancies' had VASP's energies for the supercells, and not our DFT code's. The cells weren't relaxed again in our DFT code, which would usually change the energies only slightly. A capture's relaxation and emission peak are more sensitive to that."}, "notes": ["Charges from +2 to −2 were calculated, in a supercell of 104 atoms whose images lie 10.4 Å apart. There, at one mean-value k-point, away from Γ, VASP relaxed 18 defect structures with PBEsol, and then, with r²SCAN, the best at each charge that the defect held. A relaxation stops, often at its first step in the second functional, once it is predicted to gain under 4 meV more in the first or 8 meV in the second, and that gain is counted. One that runs out of steps may have up to 50 meV left. The size correction (after Kumagai and Oba) uses a static permittivity of 20 to 27 by axis.", "Each charge's spin was chosen at a k-point that splits degenerate levels, and in PBEsol unless another came close there, so a higher one may be the true one. Only its likeliest places were calculated, so a lower one may have been missed. Only the nearest neighbours are listed, so longer bonds may be left out. In such a compound of Ta, HSE06's gap may be too wide as well as too narrow, and the levels' depths err with it. The edges' error also passes into the formation energies of charged states, and of those with a shallow or localised carrier.", "The remaining notes are on the crystal's structure and ground state.", "In a wide-gap oxide of Ti, V, Nb, Ta, Mo or W, the gap in r²SCAN is typically 0 to 15% below the measured edge of absorption, by our tests."], "values": {"host_band_gap_eV": 4.67, "stable_charges": [2, 1, -2], "further_charges_may_be_stable": true, "transition_levels": [{"charges": "+2/+1", "above_valence_band_eV": 1.82, "below_conduction_band_eV": 2.85}, {"charges": "+1/-2", "above_valence_band_eV": 2.02, "below_conduction_band_eV": 2.65}], "formation_energy_with_fermi_level_at_valence_band_top_eV": {"+2": -1.07, "+1": 0.75, "0": 2.83, "-2": 6.81}, "formation_energy_with_fermi_level_in_mid_gap_eV": 2.14, "growth_for_these_energies": {"favours_the_defect": "most", "chemical_potentials_from_elements_at_0_K_eV": {"O": -1.1}, "in_equilibrium_with": ["O₂ gas at 1000 K and 1 bar"]}, "opposite_growth": {"chemical_potentials_from_elements_at_0_K_eV": {"O": -1.66}, "in_equilibrium_with": ["elemental Te", "solid Ta₆O₁₃(TeO₃)₂ (structure by analogy)"], "adds_to_formation_energy_eV": 0.56}, "unpaired_electrons": {"+2": 2, "+1": 1, "-2": 0}, "capture_of_a_carrier": {"charge_before": 1, "captures": "electron", "zero_phonon_line_eV": 2.59, "relaxation_energy_eV": 1.79, "mean_phonon_energy_meV": 62, "huang_rhys_factor": null, "classical_barrier_to_nonradiative_capture_eV": 0.09, "emission_peak_if_radiative_eV": null, "emission_width_at_300_K_eV": null}}, "structure": {"cell": {"a": 7.155, "b": 7.557, "c": 14.731, "beta": 102.78}, "sites": [["Ta", "4e", 0.0538, 0.2011, 0.9329], ["Ta", "4e", 0.3671, 0.0042, 0.5986], ["Te", "4e", 0.1292, 0.6367, 0.8162], ["Te", "4e", 0.461, 0.064, 0.8338], ["O", "2a", 0, 0, 0], ["O", "2d", 0.5, 0, 0.5], ["O", "4e", 0.0946, 0.5923, 0.6886], ["O", "4e", 0.1142, 0.0977, 0.3531], ["O", "4e", 0.1751, 0.6705, 0.0526], ["O", "4e", 0.2076, 0.196, 0.5439], ["O", "4e", 0.2771, 0.0487, 0.7202], ["O", "4e", 0.2845, 0.065, 0.9104], ["O", "4e", 0.3986, 0.657, 0.8327], ["O", "4e", 0.4803, 0.1914, 0.3284]], "relaxed_in": "r²SCAN", "starting_structure": "a measured one from the Crystallography Open Database"}, "ground_state": {"method": "r²SCAN", "program": "our DFT code", "energy_above_hull_meV_per_atom": 0, "magnetic_order": "none"}, "notes_on_the_results": {"notes": ["Aligned by the mean electrostatic potential, HSE06's valence-band top lies 0.61 eV below r²SCAN's, and its conduction-band bottom 0.32 eV above r²SCAN's, whose gap is 3.74 eV with the supercell's settings. These values leave out spin–orbit coupling, which narrows the ground state's gap by 0.10 eV. Unless it is said below, a deep level stays put while those edges move, so its depth changes by that edge's shift.", "The formation energies and levels are from single points in our DFT code with r²SCAN, at the same k-point, on the structures that VASP relaxed: the perfect cell's and the defect's at charges of +2, +1, 0, −1 and −2, and also as the trapped hole distorts it. The elements' energies are our DFT code's too, as the chemical potentials are. The structures, the spins, the orbitals that decide which states count and the relaxation that follows a capture are VASP's. So are r²SCAN's own gap and band edges above, and the energy by which the perfect crystal traps a carrier, which therefore compares only roughly with the energies here.", "The level (+1/−2) takes more than one electron at once (negative U), and there the charge 0 lies 0.06 eV higher and −1 lies 0.16 eV higher with its hole self-trapped (and its self-interaction taken out).", "At a charge of −2, it has 2 Te at 1.93 to 1.97 Å. At a charge of +1, with one unpaired electron and 96% of the atoms' spin on two O, it has 1 O at 1.34 Å. At a charge of +2, with two unpaired electrons and 93% of the atoms' spin on two O, it has 1 O at 1.23 Å, and one Te atom has moved 1.1 Å away from it.", "At a charge of 0 it or the atoms near it can rearrange, but the best such structure that was found misses being stable by 0.06 eV where it comes nearest: it has 1 O at 1.54 Å.", "From its element at 0 K, whatever else that would form, it costs 1.10 eV less.", "At a charge of +1 the defect can capture an electron from the conduction-band bottom, which frees 2.59 eV. The atoms then move, by 7.8 amu^½ Å in mass-weighted distance, and give 1.79 eV to phonons, so the emission peaks at 0.81 eV. Of that relaxation, 0.29 eV is the correction for the cell's size, mostly for the ions' polarisation beyond it. The motion and its forces are only those within the cell. By the forces that set off that motion, the phonons' mean energy is 62 meV, and so the Huang–Rhys factor is 29. That makes the band 0.78 eV wide at half its height in the cold, and 0.86 eV at 300 K. The two states' parabolas cross 0.09 eV up, which is the classical barrier to capture without light. Any error in HSE06's gap passes into these energies. This capture is at the level (+1/0), 2.08 eV above the valence-band top and 2.59 eV below the conduction-band bottom. That isn't among the levels above, since the state at a charge of 0 misses being stable by 0.06 eV where it comes nearest. In that state, it has 1 O at 1.54 Å. Stiff modes rule the phonons' mean energy, and far softer ones the atoms' motion, so that Huang–Rhys factor can't be trusted. By these energies so much of what the capture frees goes to phonons that it would hardly give light, so its peak and width are only for information. The electron is taken from its band's edge, though by this method it first traps itself in this crystal, by 0.43 eV, which would lower the zero-phonon line by as much. In our tests in GaN, this method's emission peaks were 0.15 to 0.9 eV too low.", "With the Fermi level at the valence-band top, the formation energy is 4.95 eV at a charge of −1. By these runs that charge is never stable.", "O₂ is taken as no richer than at 1000 K and 1 bar, and all else is at 0 K. With the Fermi level less than 0.54 eV above the valence-band top, or less than 1.27 eV below the conduction-band bottom, its energy is below zero, so it would form until it had pushed the Fermi level back."]}, "run_times": {"this_property": ["Our DFT code, r²SCAN single point (52 atoms, 18 k-points): 15 s on 16 vCPUs (Intel Xeon).", "Our DFT code, HSE06 single point with band energies (52 atoms, 8 k-points, bands at 2 k-points): 2.1 min on 32 vCPUs (AMD EPYC).", "Our DFT code, r²SCAN single point with band energies (52 atoms, 24 k-points, bands at 4 k-points): 11 s on 16 vCPUs (AMD EPYC).", "Our DFT code, r²SCAN DFPT Γ-point phonons, permittivity and Born charges with their ground state (52 atoms, 18 k-points, further k-points of its own for the field's response): 2.8 min on 16 vCPUs (AMD EPYC).", "pydefect, finite-size charge corrections, 26 runs: 1 to 8 s each on 4 vCPUs (AMD EPYC), summing to 70 s.", "Our DFT code, r²SCAN single point, 7 runs (1 k-point): from 70 s (104 atoms) to 3.6 min (105 atoms, spin-polarised, charged cell) on 4 vCPUs (Intel Xeon), summing to 17 min.", "Our DFT code, r²SCAN single point with band energies (52 atoms, 24 k-points, bands at 12 k-points): 2.9 min on 4 vCPUs (Intel Xeon).", "Its runs, timed or not, include those on the perfect crystal, and any on an element, but not those behind its hull of competing phases."]}}